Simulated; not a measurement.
{"formula": "TlTiSbO6", "space_group": "P312", "property": "relaxed structure and formation energy", "method": {"name": "r²SCAN", "program": "our DFT code", "known_error": "On oxides and halides in our tests, it missed measured formation enthalpies by 0.07 eV per atom and volumes by 1% on average. Its competing phases and elements may have used any of our builds. Put on one zero, their energies agreed within 0.13 meV per atom in nine of ten, but about one magnetic run in fifty ended in another state."}, "notes": ["A learned potential took the relaxation's first steps, and DFT finished it. No distortion of lower symmetry was looked for, except any that an order of spins or orbitals brings, so the crystal may be unstable against one.", "The values with spin–orbit coupling rest on a further run, with no atom moved. All the others leave it out. In our tests on six compounds, our DFT code and VASP differed by 0.01 eV per atom on average in the coupling's effect on the formation energy.", "The hull is built from a list of measured and predicted phases of these elements, in the same method. Most of those were relaxed by a learned potential and then loosely by DFT, which in a few left the potential's cell as it was.", "In our tests the cohesive energies of 22 transition metals missed by 0.4 eV per atom on average, and a compound carries its elements' errors in proportion.", "Without spin–orbit coupling, which lowers free atoms of Tl, Pb, Bi and Po, the cohesive energy is too high.", "Our list of phases has no other structure of this formula, so none was compared.", "The gap in r²SCAN is typically 20 to 30% too narrow, by our tests."], "values": {"formation_energy_eV_per_atom": -1.909, "energy_above_hull_meV_per_atom": 31, "cohesive_energy_eV_per_atom": 4.84, "band_gap_eV": 2.03, "gap_is_direct": false, "least_direct_gap_eV": 2.19, "density_g_per_cm3": 7.07, "volume_Å3_per_atom": 12.27, "magnetic_order": "none", "formation_energy_with_spin_orbit_eV_per_atom": -1.891, "band_gap_with_spin_orbit_eV": 2.04, "least_direct_gap_with_spin_orbit_eV": 2.2, "dimensions_of_bonding": 3, "is_polar": false, "nearest_neighbours_Å": {"Ti–O": 1.96, "Sb–O": 1.98, "Tl–O": 2.29}, "neighbours": {"Tl": "6 O at 2.29 Å [TlO₆ octahedron]", "Ti": "6 O at 1.96 Å [TiO₆ octahedron, angles 81 to 94°]", "Sb": "6 O at 1.98 Å [SbO₆ octahedron, angles 80 to 94°]", "O": "1 Ti at 1.96 Å, 1 Sb at 1.98 Å (Ti–O–Sb 99°) and 1 Tl at 2.29 Å"}, "shortest_distances_of_other_pairs_Å": {"Ti–Sb": 3.01, "Tl–Ti": 3.82, "Tl–Sb": 3.82}, "lowest_mixture_of_other_formulas": [{"formula": "TlSbO4", "space_group": "P2_1/c", "share_of_atoms": 0.667, "formation_energy_eV_per_atom": -1.246, "structure_is_by_analogy": true}, {"formula": "TiO2", "space_group": "I4_1/amd", "share_of_atoms": 0.333, "formation_energy_eV_per_atom": -3.326, "structure_is_from": "the Materials Project"}], "energy_above_that_mixture_meV_per_atom": 31}, "structure": {"cell": {"a": 5.209, "c": 4.699}, "sites": [["Tl", "1a", 0, 0, 0], ["Ti", "1d", "1/3", "2/3", 0.5], ["Sb", "1f", "2/3", "1/3", 0.5], ["O", "6l", 0.0026, 0.3645, 0.2746]], "relaxed_in": "r²SCAN", "before_relaxation": {"source": "a calculated one, made by putting other elements into a structure from the Materials Project or the Crystallography Open Database and relaxing it with the learned potential PET-OMat", "space_group": "P312", "cell": {"a": 5.275, "c": 4.776}, "sites": [["Tl", "1a", 0, 0, 0], ["Ti", "1d", "1/3", "2/3", 0.5], ["Sb", "1f", "2/3", "1/3", 0.5], ["O", "6l", 0.0039, 0.3665, 0.2755]]}}, "notes_on_the_results": {"notes": ["Through its 6 O, Tl shares corners with 6 Ti and 6 Sb. Through its 6 O, Ti shares edges with 3 Sb, and corners with 6 Tl. Through its 6 O, Sb shares edges with 3 Ti, and corners with 6 Tl.", "The formation energy is relative to hcp Tl, ω-Ti (lower in r²SCAN than its usual form), rhombohedral Sb and O₂ molecules.", "The TiO₂ in the mixture lies 14 meV per atom below its usual form, which is in space group P4_2/mnm (COD 9001681).", "No moments survive from a start with parallel spins.", "The band gap is indirect, from a point near k = (0.33, 0, 0) to Γ. The least direct gap lies at Γ. Here k is in the reciprocal axes of the conventional cell."]}, "run_times": {"relaxation_and_ground_state": ["Our DFT code, r²SCAN single point, 3 runs (9 atoms): from 7 s (80 k-points) to 21 s (392 k-points) on 4 vCPUs (Intel Xeon), summing to 37 s.", "Our DFT code, r²SCAN relaxation (9 atoms, 96 k-points, 5 steps): 22 s on 4 vCPUs (AMD EPYC 7R43).", "Our DFT code, r²SCAN single point with band energies (9 atoms, 96 k-points, bands at 82 k-points): 4 s on 16 vCPUs (AMD EPYC).", "Our DFT code, r²SCAN single point with band energies (9 atoms, 96 k-points, bands at 27 k-points): 5 s on 4 vCPUs (AMD EPYC).", "Our DFT code, r²SCAN+SOC single point with band energies (9 atoms, 80 k-points, bands at 10 k-points): 21 s on 4 vCPUs (Intel Xeon Platinum 8124M).", "Together these used 6.7 vCPU-minutes."]}}